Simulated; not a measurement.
{"formula": "Hf6RhIr5", "space_group": "C2/m", "property": "relaxed structure and formation energy", "method": {"name": "r²SCAN", "program": "dft", "known_error": "On alloys and other crystals with few anions or none in our tests, it missed measured formation enthalpies by 0.05 eV per atom and volumes by 1.5% on average. Its competing phases and elements may have used any of our builds. Put on one zero, their energies agreed within 0.13 meV per atom in nine of ten, but about one magnetic run in fifty ended in another state."}, "notes": ["A learned potential took the relaxation's first steps, and DFT finished it. No distortion of lower symmetry was looked for, except any that an order of spins or orbitals brings, so the crystal may be unstable against one.", "The values with spin–orbit coupling rest on a further run, with no atom moved. All the others leave it out.", "The hull is built from a list of measured and predicted phases of these elements, in the same method. Most of those were relaxed by a learned potential and then loosely by DFT, which in a few left the potential's cell as it was.", "In our tests the cohesive energies of 22 transition metals missed by 0.4 eV per atom on average, and a compound carries its elements' errors in proportion.", "The states at the Fermi level are averaged over about 0.1 eV.", "A label such as Hf1 counts that element's sites, in the structure's order.", "The formation energy is relative to hcp Hf, fcc Rh and fcc Ir.", "Our list of phases has no other structure of this formula, so none was compared."], "values": {"formation_energy_eV_per_atom": -1.042, "energy_above_hull_meV_per_atom": 3, "cohesive_energy_eV_per_atom": 7.64, "band_gap_eV": 0.0, "states_at_fermi_level_per_eV_per_atom": 0.36, "unenhanced_sommerfeld_coefficient_mJ_per_K2_per_mol_of_atoms": 0.84, "density_g_per_cm3": 16.59, "volume_Å3_per_atom": 17.8, "magnetic_order": "none", "formation_energy_with_spin_orbit_eV_per_atom": -1.041, "band_gap_with_spin_orbit_eV": 0.0, "states_at_fermi_level_with_spin_orbit_per_eV_per_atom": 0.38, "dimensions_of_bonding": 3, "is_polar": false, "nearest_neighbours_Å": {"Hf–Ir": 2.71, "Hf–Rh": 2.72}, "neighbours": {"Hf1 and Hf2": "6 Ir (5 at 2.72 to 2.77 and 1 at 3.11 to 3.12 Å), 1 Rh at 3.11 to 3.12 Å and 8 Hf at 3.21 to 3.53 Å", "Hf3": "6 Ir (4 at 2.71 and 2 at 2.72 Å), 2 Rh at 2.72 Å and 6 Hf (1 at 3.21, 1 at 3.23 and 4 at 3.45 Å)", "Rh": "8 Hf (4 at 2.72, 2 at 3.11 and 2 at 3.12 Å) and 6 Ir (4 at 3.10 and 2 at 3.22 Å)", "Ir1": "8 Hf (4 at 2.72, 2 at 3.11 and 2 at 3.12 Å), 4 Ir at 3.09 Å and 2 Rh at 3.22 Å", "Ir2": "7 Hf (2 at 2.71, 1 at 2.72 and 4 at 2.76 Å) and 4 Ir (2 at 3.09 and 2 at 3.22 Å)", "Ir3": "7 Hf at 2.71 to 2.77 Å, 2 Rh at 3.10 Å and 2 Ir at 3.22 Å"}, "lowest_mixture_of_other_formulas": [{"formula": "HfIr", "space_group": "Cmcm", "share_of_atoms": 0.667, "formation_energy_eV_per_atom": -1.053, "structure_is_by_analogy": true}, {"formula": "Hf2RhIr", "space_group": "Cmcm", "share_of_atoms": 0.333, "formation_energy_eV_per_atom": -1.027, "structure_is_from": "OQMD"}], "energy_above_that_mixture_meV_per_atom": 3}, "structure": {"cell": {"a": 15.476, "b": 4.386, "c": 6.437, "beta": 102.03}, "sites": [["Hf", "4i", 0.1764, 0, 0.3391], ["Hf", "4i", 0.1757, 0, 0.8371], ["Hf", "4i", 0.5002, 0, 0.2495], ["Rh", "2a", 0, 0, 0], ["Ir", "2c", 0, 0, 0.5], ["Ir", "4i", 0.356, 0, 0.4279], ["Ir", "4i", 0.3556, 0, 0.9278]], "relaxed_in": "r²SCAN", "before_relaxation": {"source": "a guess, made by putting other elements into another crystal's structure, and relaxing or resizing it with learned potentials", "space_group": "C2/m", "cell": {"a": 15.296, "b": 4.369, "c": 6.57, "beta": 102.46}, "sites": [["Hf", "4i", 0.1768, 0, 0.3393], ["Hf", "4i", 0.1765, 0, 0.838], ["Hf", "4i", 0.5, 0, 0.2493], ["Rh", "2a", 0, 0, 0], ["Ir", "2c", 0, 0, 0.5], ["Ir", "4i", 0.3568, 0, 0.4283], ["Ir", "4i", 0.3569, 0, 0.9282]]}}, "notes_on_the_results": {"notes": ["The relaxed crystal is itself among the listed phases, one built by analogy with a form of Hf₆Co₅Rh.", "No lower state came from starting with parallel spins."]}, "run_times": {"relaxation_and_ground_state": ["The learned potential PET-MAD, first guess at the structure, which DFT may not use (12 atoms): 13 s on 4 vCPUs (AMD EPYC).", "r²SCAN single point, 2 runs (12 atoms): 31 s (196 k-points, light settings) and 74 s (48 k-points, spin-polarised) on 4 vCPUs (Intel Xeon).", "r²SCAN single point, 3 runs (12 atoms): from 12 s to 21 s (both of those: 196 k-points, spin-polarised, light settings) on 16 vCPUs, summing to 48 s.", "r²SCAN relaxation (12 atoms, 200 k-points, 6 steps): 20 s on 16 vCPUs (AMD EPYC).", "r²SCAN single point with band energies (12 atoms, 225 k-points, bands at 296 k-points): 28 s on 16 vCPUs (AMD EPYC).", "r²SCAN single point with density of states (12 atoms, 100 k-points, 800-point k-mesh for the density of states): 29 s on 16 vCPUs (Intel Xeon).", "r²SCAN+SOC single point with density of states (12 atoms, 100 k-points, 800-point k-mesh for the density of states): 2.1 min on 16 vCPUs (Intel Xeon).", "Together these used 75 vCPU-minutes."]}}